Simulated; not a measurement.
{"formula": "YNiRuB2", "space_group": "I-4m2", "property": "Bader charges", "method": {"name": "r²SCAN, with Bader's analysis of the density", "program": "our DFT code", "known_error": "In our tests on over 100 crystals, our DFT code's and VASP's mean charges of an element differed by 0.01 e in the median, and by about 0.3 e at most, in perchlorates, where our DFT code's match a calculation with all the electrons."}, "notes": ["A Bader charge is not an oxidation state: in a salt it's usually smaller, and in an alloy it also counts how the atoms share the space.", "Our own script averages the atoms' charges, and gives any maximum of the density on a bond between two like atoms of a non-metal or metalloid to those atoms.", "Electrons between the atoms, as in an electride, count as an atom's unless the density has a maximum there."], "structure": {"cell": {"a": 3.67, "c": 9.578}, "sites": [["Y", "2a", 0, 0, 0], ["Ni", "2c", 0, 0.5, 0.25], ["Ru", "2d", 0, 0.5, 0.75], ["B", "4e", 0, 0, 0.3527]], "relaxed_in": "r²SCAN", "starting_structure": "a calculated one from the Alexandria database"}, "values": {"mean_charges_e": {"Y": 1.79, "Ni": -0.19, "Ru": -0.53, "B": -0.54}, "mean_basin_volumes_Å3": {"Y": 14.2, "Ni": 11.7, "Ru": 16.1, "B": 11.2}}, "ground_state": {"method": "r²SCAN", "program": "our DFT code", "energy_above_hull_meV_per_atom": 21, "magnetic_order": "none"}, "run_times": {"this_property": ["Our DFT code, r²SCAN single point with Bader charges (5 atoms, 1,600 k-points): 25 s on 4 vCPUs (Intel Xeon)."]}}